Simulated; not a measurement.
{"formula": "Sc3Mg", "space_group": "Immm", "property": "relaxed structure and formation energy", "method": {"name": "r²SCAN", "program": "dft", "known_error": "On alloys and other crystals with few anions or none in our tests, it missed measured formation enthalpies by 0.05 eV per atom and volumes by 1.5% on average. Its competing phases and elements may have used any of our builds. Put on one zero, their energies agreed within 0.13 meV per atom in nine of ten, but about one magnetic run in fifty ended in another state."}, "notes": ["A learned potential took the relaxation's first steps, and DFT finished it. No distortion of lower symmetry was looked for, except any that an order of spins or orbitals brings, so the crystal may be unstable against one.", "The hull is built from a list of measured and predicted phases of these elements, in the same method. Most of those were relaxed by a learned potential and then loosely by DFT, which in a few left the potential's cell as it was.", "In our tests the cohesive energies of 22 transition metals missed by 0.4 eV per atom on average, and a compound carries its elements' errors in proportion.", "The states at the Fermi level are averaged over about 0.1 eV.", "A label such as Sc1 counts that element's sites, in the structure's order.", "The formation energy is relative to hcp Sc (ferromagnetic in r²SCAN, unlike the real metal; the moments lower that metal by about 40 meV per Sc atom) and hcp Mg."], "values": {"formation_energy_eV_per_atom": 0.022, "energy_above_hull_meV_per_atom": 43, "cohesive_energy_eV_per_atom": 3.43, "band_gap_eV": 0.0, "states_at_fermi_level_per_eV_per_atom": 0.94, "unenhanced_sommerfeld_coefficient_mJ_per_K2_per_mol_of_atoms": 2.22, "density_g_per_cm3": 2.75, "volume_Å3_per_atom": 24.02, "magnetic_order": "none", "dimensions_of_bonding": 3, "is_polar": false, "nearest_neighbours_Å": {"Sc–Mg": 3.06}, "neighbours": {"Sc1": "4 Mg at 3.10 Å and 10 Sc (4 at 3.35, 4 at 3.51 and 2 at 3.64 Å)", "Sc2": "2 Mg at 3.06 Å and 10 Sc at 3.12 to 3.64 Å", "Mg": "8 Sc (4 at 3.06 and 4 at 3.10 Å) [cube]"}, "shortest_distances_of_other_pairs_Å": {"Mg–Mg": 3.64}, "lowest_mixture_of_other_formulas": [{"formula": "Sc4Mg3", "space_group": "I4/mmm", "share_of_atoms": 0.583, "formation_energy_eV_per_atom": -0.036, "structure_is_from": "Alexandria"}, {"formula": "Sc", "share_of_atoms": 0.417}], "energy_above_that_mixture_meV_per_atom": 43}, "structure": {"cell": {"a": 3.643, "b": 5.013, "c": 10.525}, "sites": [["Sc", "2a", 0, 0, 0], ["Sc", "4j", 0.5, 0, 0.2668], ["Mg", "2c", 0.5, 0.5, 0]], "relaxed_in": "r²SCAN", "before_relaxation": {"source": "a calculated one from the Alexandria database", "space_group": "Immm", "cell": {"a": 3.607, "b": 5.016, "c": 10.53}, "sites": [["Sc", "2a", 0, 0, 0], ["Sc", "4j", 0.5, 0, 0.2673], ["Mg", "2c", 0.5, 0.5, 0]]}}, "notes_on_the_results": {"notes": ["Another structure of this formula, one from Alexandria in space group P4/mmm, lies 20 meV per atom below the crystal. That structure has a formation energy of 0.002 eV per atom and 24.5 Å³ per atom, and is listed with 4 atoms in its primitive cell. On its own mesh of k-points, that structure's gap is zero in r²SCAN.", "No lower state came from starting with parallel or opposed spins."]}, "run_times": {"relaxation_and_ground_state": ["The learned potential PET-MAD, first guess at the structure, which DFT may not use (4 atoms): 12 s on 4 vCPUs (Intel Xeon).", "r²SCAN single point, 13 runs: from 7 s (4 atoms, 120 k-points, spin-polarised) to 33 s (4 atoms, 480 k-points, spin-polarised, light settings) on 4 vCPUs, summing to 4.0 min.", "r²SCAN single point, 2 runs (8 atoms, 240 k-points, spin-polarised, light settings): 7 to 8 s each on 16 vCPUs.", "r²SCAN relaxation (4 atoms, 432 k-points, 5 steps): 13 s on 4 vCPUs (AMD EPYC).", "r²SCAN relaxation (4 atoms, 2,560 k-points, 4 steps): 15 s on 16 vCPUs (Intel Xeon).", "r²SCAN single point with band energies (4 atoms, 480 k-points, bands at 408 k-points): 37 s on 4 vCPUs (Intel Xeon).", "Together these used 28 vCPU-minutes."]}}